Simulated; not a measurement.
{"formula": "AcAgMgTe3", "space_group": "P2_1/m", "property": "electric field gradients and quadrupole couplings", "method": {"name": "r²SCAN+rVV10", "program": "dft", "known_error": "In our tests on 74 crystals, 83 quadrupole couplings of various elements lay typically 10% from the measured ones, and within 25% four times in five, though small ones can be far off."}, "notes": ["The gradients are for atoms at rest. Vzz is the tensor's principal value of largest size. A coupling is the size of eQVzz/h, for the isotope's tabulated quadrupole moment Q (Stone, IAEA, INDC(NDS)-0833, 2021). A site's number counts its element's sites in the structure's order.", "Spin–orbit coupling is left out, which can move the gradients at and beside Te. In our tests it moved some heavy elements' by next to nothing, and Bi's in Bi₂Se₃ by over half.", "We haven't compared a gradient at Ac with measurement, so the known error doesn't cover it.", "The remaining notes are on the crystal's structure and ground state.", "r²SCAN+rVV10 puts Cu's and Ag's filled d levels too high, so such a compound's gap is typically 0.6 to 1.1 eV too narrow, and can close.", "With spin–orbit coupling a gap in r²SCAN+rVV10 is usually too narrow, so it needn't be nearer the real one than the gap without."], "caution": "Some of these results are doubtful; see the notes after them.", "structure": {"cell": {"a": 8.618, "b": 4.428, "c": 9.733, "beta": 103.75}, "sites": [["Ag", "2e", 0.0783, 0.25, 0.0775], ["Mg", "2e", 0.6651, 0.25, 0.6538], ["Ac", "2e", 0.1947, 0.25, 0.7486], ["Te", "2e", 0.1007, 0.25, 0.3714], ["Te", "2e", 0.5659, 0.25, 0.3493], ["Te", "2e", 0.7313, 0.25, 0.9738]], "relaxed_in": "r²SCAN+rVV10", "starting_structure": "a calculated one from the Alexandria database"}, "values": {"sites": {"Ag": {"Vzz_1e21_V_per_m2": 1.07, "asymmetry": 0.27}, "Mg": {"Vzz_1e21_V_per_m2": -0.49, "asymmetry": 0.45, "Vzz_axis": "towards a neighbouring Te", "isotope": "25Mg", "quadrupole_coupling_size_MHz": 2.36, "highest_NQR_line_MHz": 0.681}, "Ac": {"Vzz_1e21_V_per_m2": -13.3, "asymmetry": 0.58}, "Te1": {"Vzz_1e21_V_per_m2": 8.62, "asymmetry": 0.72}, "Te2": {"Vzz_1e21_V_per_m2": -5.13, "asymmetry": 0.87}, "Te3": {"Vzz_1e21_V_per_m2": 18.6, "asymmetry": 0.58}}}, "ground_state": {"method": "r²SCAN+rVV10", "program": "dft", "energy_above_hull_meV_per_atom": 35, "magnetic_order": "none"}, "notes_on_the_results": {"notes": ["Where the asymmetry is near 1, Vzz's sign and axis say little."]}, "run_times": {"this_property": ["r²SCAN+rVV10 single point with electric field gradients (12 atoms, 100 k-points): 10 s on 16 vCPUs (AMD EPYC)."]}}